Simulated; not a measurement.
{"formula": "Ca2MgAg4Zn3", "space_group": "P-4m2", "property": "optical response and colour of a metal", "method": {"name": "r²SCAN", "program": "dft", "known_error": "In our tests on 21 metals, its reflectance near 633 nm missed the measured one by 4 percentage points in the median, but by 19 to 28 in copper, TiN and AuAl₂, and in an earlier test by 38 in VN."}, "notes": ["The spectrum is that of independent particles, without local fields or spin–orbit coupling. The free electrons' damping isn't calculated, but taken as 0.1 eV. The transitions between bands are smeared by 0.1 eV, and their lifetimes, which would smooth peaks and dips, are left out.", "A reflectance is a flat surface's at normal incidence, and the colour is that of its mirror reflection in daylight. They and ε are means over polarisations. The film is free-standing and has that mean ε, and the sunlight is AM1.5G. The sphere is far smaller than the wavelength, and a value for a range is a mean over photon energy.", "r²SCAN puts the filled d bands of Ag too high, so any transitions from them begin too low, in a true metal by some tenths of an eV.", "The lowest plasmon is taken as the first energy at which ε₁ rises through zero with an ε₂ under 2, or under 5 if that zero is sharp. The strongest peak of energy loss can lie far higher. Over 8 eV ε₁ often grazes zero, so the plasmon can be many eV wide, and another zero could have counted. Its energy hasn't been tested against measurement."], "structure": {"cell": {"a": 4.232, "c": 11.619}, "sites": [["Ca", "2g", 0, 0.5, 0.2597], ["Mg", "1a", 0, 0, 0], ["Ag", "1c", 0.5, 0.5, 0.5], ["Ag", "1d", 0, 0, 0.5], ["Ag", "2g", 0, 0.5, 0.8525], ["Zn", "1b", 0.5, 0.5, 0], ["Zn", "2g", 0, 0.5, 0.6333]], "relaxed_in": "r²SCAN", "starting_structure": "a calculated one from the Alexandria database"}, "values": {"unscreened_plasma_energy_of_free_electrons_eV": 5.91, "least_unscreened_plasma_energy_over_polarisations_eV": 5.62, "polarisation_of_plasmon_and_onset": "none, as they are those of the mean ε", "lowest_plasmon_eV": 8.71, "interband_onset_eV": null, "reflectance_percent": {"450 nm": 80, "550 nm": 82, "633 nm": 83, "650 nm": 83}, "permittivity_at_633_nm": {"ε1": -18, "ε2": 8.3}, "interband_ε2": {"0.5 eV": 96, "0.75 eV": 48, "1 eV": 33, "1.25 eV": 26, "1.5 eV": 14, "2 eV": 7.4, "3 eV": 2.6, "5 eV": 3.7}, "plasmonic_quality_−ε1/ε2_at_633_nm": 2.2, "colour_CIELAB": {"L*": 93, "a*": 0, "b*": 2, "C*": 2}, "sunlight_absorbed_by_an_opaque_piece_percent": 17, "daylight_through_a_10_nm_film_percent": 40, "width_of_hyperbolic_range_eV": 0.0, "absorption_of_a_small_sphere_in_water_um2_per_um3": {"400 to 700 nm": 26, "700 to 1350 nm": 2.2}, "mean_interband_ε2_from_800_to_2500_nm": 38}, "ground_state": {"method": "r²SCAN", "program": "dft", "energy_above_hull_meV_per_atom": 53, "magnetic_order": "none"}, "notes_on_the_results": {"notes": ["The free electrons' plasma energy is 5.91 eV (6.0 across c and 5.6 along c). With the transitions between bands, the lowest plasmon lies at 8.71 eV, where the mean ε₁ rises through zero and ε₂, with the free electrons' part, is 1.3.", "Up to 8 eV, the mean ε₂ of the transitions between bands has local peaks of 3.6 at 3.6 eV and 4.1 at 5.3 eV. It is already over 1 at 0.3 eV, the lowest energy that is looked at, so no onset is given. A clear window, in which it stays under 1 just above the plasmon, is looked for only where the plasmon lies under 5 eV.", "At 633 nm, depending on the polarisation, it reflects 81% across c and 89% along c, a contrast of 8 points.", "Between 0.5 and 5 eV, a small sphere of it in water absorbs with its most prominent peak at 3.32 eV, where its cross-section for each volume is 124 μm² per μm³ and ε is −4.0 + 2.6i for the polarisation that absorbs most. The sphere's plasmon needs ε₁ near −3.5 and a small ε₂."]}, "run_times": {"this_property": ["r²SCAN single point with independent-particle optics (10 atoms, 300 k-points, 75-point k-mesh for the optics, 146 bands, k·p interpolation between the k-points): 61 s on 4 vCPUs (AMD EPYC)."]}}